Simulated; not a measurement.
{"formula": "K2NaMnCl6", "space_group": "I4/m", "property": "magnetic ordering temperature, exchange couplings and magnons", "method": {"name": "r²SCAN+U+rVV10 (U = 1.7 eV on Mn) fit to collinear orders' energies, with a classical Monte Carlo", "program": "The DFT code and UppASD 6.0.2", "known_error": "On oxides and fluorides with a U it was mostly too low, and came within a quarter of the measured ordering temperature for 7 of 9 in our first test but only 1 of 11 in a second, where it gave 0.1 to 2 times the measured one, and it was far too high for a ferromagnetic iodide."}, "notes": ["The couplings are from the energies of collinear orders, with the relaxed crystal held. 10 runs were made, in cells of up to 40 atoms. The k-meshes have 24 to 48 points.", "The magnons are from linear spin-wave theory without anisotropy.", "The Curie–Weiss temperature is much rougher than an ordering temperature, and can have the wrong sign where couplings compete.", "A coupling's neighbours are the number of such pairs that an atom of its first site has, on average.", "With the same couplings, quantum spins S would have mean-field and Curie–Weiss temperatures (S + 1)/S times as large as these classical ones.", "With a U the couplings and magnons may still be too strong. Classical spins order too low, which can hide that in the temperature.", "The remaining notes are on the crystal's structure and ground state.", "In our tests on five chlorides and bromides, the gap in r²SCAN with a U was up to 1.5 eV too narrow.", "r²SCAN+U+rVV10 can choose the wrong magnetic order, or give one to a crystal that really has none."], "structure": {"cell": {"a": 6.835, "c": 10.634}, "sites": [["K", "4d", 0, 0.5, 0.25], ["Na", "2a", 0, 0, 0], ["Mn", "2b", 0, 0, 0.5], ["Cl", "4e", 0, 0, 0.2548], ["Cl", "8h", 0.2062, 0.3348, 0]], "relaxed_in": "r²SCAN+U+rVV10 (U = 1.7 eV on Mn)", "starting_structure": "a calculated one from the Open Quantum Materials Database"}, "values": {"curie_temperature_K": 20, "mean_field_temperature_K": 25, "curie_weiss_temperature_K": 25, "model_keeps_the_order": true, "magnon_bandwidth_meV": 4.6, "spin_wave_stiffness_meV_Å2": 27, "exchange_stiffness_pJ_per_m": 0.17, "mean_spins_with_what_they_induce_μB": {"Mn": 4.0}, "chief_couplings": [{"pair": "Mn–Mn", "distance_Å": 6.83, "neighbours": 4, "J_meV": 0.66}, {"pair": "Mn–Mn", "distance_Å": 7.19, "neighbours": 8, "J_meV": 0.48}]}, "ground_state": {"method": "r²SCAN+U+rVV10", "program": "dft", "energy_above_hull_meV_per_atom": 18, "magnetic_order": "ferromagnetic"}, "notes_on_the_results": {"notes": ["They are fitted to E = −Σ J e·e over pairs of unit vectors, so a positive J favours parallel spins. There are 2 couplings, out to 7.2 Å, which take in those of longer bonds. The fit misses the energies by 0.00 meV per spin, where those energies span 4.6 meV per spin.", "All of one atom's couplings add up to: Mn +6.46 meV.", "In the model this order is stable against every small turn, so no spiral, canting or other order lies lower."]}, "run_times": {"this_property": ["r²SCAN+U+rVV10 single point, 10 runs (spin-polarised): from 7 s (20 atoms, 36 k-points) to 74 s (40 atoms, 24 k-points) on 16 vCPUs, summing to 4.9 min.", "UppASD, classical Heisenberg Monte Carlo temperature scan with the model's ground state and spin waves (1 spin and 6 couplings per cell, supercells of some thousands of spins): 19 s on 16 vCPUs (AMD EPYC).", "Together these used 83 vCPU-minutes."]}}